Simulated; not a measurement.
{"formula": "C10H8I3N2Sb", "space_group": "P-1", "property": "Mössbauer parameters", "of": {"nucleus": "121Sb"}, "method": {"name": "r²SCAN+rVV10", "program": "dft", "known_error": "In our tests its isomer shifts missed 16 measured ones by 0.5 mm/s on average, and its quadrupole couplings missed 83 measured ones of various elements, three of them Sb's, by 10% in the median."}, "notes": ["The parameters are for atoms at rest. Velocities are for the γ ray of 37.13 keV. The coupling is eQVzz, for the ground level's tabulated quadrupole moment Q of −543 mb (Stone, IAEA, INDC(NDS)-0833, 2021).", "The isomer shift is against InSb, from the density at the nucleus by a straight line that is fitted to the measured shifts of 16 sites. In our tests that line put InSb itself at +0.47 mm/s, and not at zero. How well it ranks similar crystals hasn't been tested.", "Spin–orbit coupling is left out, which can move the gradients at and beside Sb and I. In our tests it moved some heavy elements' by next to nothing, and Bi's in Bi₂Se₃ by over half.", "The remaining notes are on the crystal's structure and ground state.", "The gap in r²SCAN+rVV10 is typically 20 to 30% too narrow, by our tests.", "With spin–orbit coupling a gap in r²SCAN+rVV10 is usually too narrow, so it needn't be nearer the real one than the gap without."], "structure": {"cell": {"a": 7.597, "b": 10.021, "c": 10.783, "alpha": 117.72, "beta": 90.38, "gamma": 95.56}, "sites": [["N", "2i", 0.1361, 0.1234, 0.2861], ["N", "2i", 0.2725, 0.3111, 0.7473], ["H", "2i", 0.068, 0.7641, 0.7326], ["H", "2i", 0.095, 0.3359, 0.6155], ["H", "2i", 0.1297, 0.4493, 0.271], ["H", "2i", 0.2939, 0.5303, 0.588], ["H", "2i", 0.319, 0.5083, 0.1394], ["H", "2i", 0.3564, 0.0261, 0.3051], ["H", "2i", 0.4292, 0.7715, 0.6898], ["H", "2i", 0.4668, 0.3003, 0.8763], ["Sb", "2i", 0.0546, 0.0979, 0.7367], ["C", "2i", 0.0746, 0.2406, 0.279], ["C", "2i", 0.186, 0.3589, 0.2804], ["C", "2i", 0.226, 0.3749, 0.6686], ["C", "2i", 0.3113, 0.1227, 0.2995], ["C", "2i", 0.3376, 0.4835, 0.654], ["C", "2i", 0.3692, 0.3571, 0.2898], ["C", "2i", 0.4309, 0.2378, 0.3034], ["C", "2i", 0.4329, 0.3543, 0.8139], ["C", "2i", 0.4469, 0.5388, 0.1964], ["C", "2i", 0.4934, 0.4722, 0.2784], ["I", "2i", 0.1417, 0.7085, 0.0293], ["I", "2i", 0.242, 0.8614, 0.4801], ["I", "2i", 0.288, 0.0599, 0.9177]], "relaxed_in": "r²SCAN+rVV10", "starting_structure": "a measured one from the Crystallography Open Database"}, "values": {"sites": {"Sb": {"isomer_shift_mm_per_s": -8.42, "quadrupole_coupling_mm_per_s": -8.87, "Vzz_1e21_V_per_m2": 20.2, "asymmetry": 0.39, "Vzz_axis": "towards a neighbouring N"}}}, "ground_state": {"method": "r²SCAN+rVV10", "program": "dft", "energy_above_hull_meV_per_atom": 220, "magnetic_order": "none"}, "notes_on_the_results": {"notes": ["By Löwdin's projections, Sb's valence shell holds 1.94 s and 2.27 p electrons, of which the p orbital along the axis of Vzz holds 0.62 electrons, and the two across it 0.82 each on average. These counts move charge from anions to cations, so they compare only between sites with like neighbours, and to about 0.03 electron. In our tests such counts followed large changes of a gradient, but not always those of about 10%. In a few test crystals an s electron was worth about −19 mm/s of shift, and a p electron +1."]}, "run_times": {"this_property": ["r²SCAN+rVV10 single point with electric field gradients (48 atoms, 60 k-points): 31 s on 16 vCPUs (AMD EPYC).", "r²SCAN+rVV10 single point (48 atoms, 60 k-points): 48 s on 16 vCPUs (AMD EPYC).", "Together these used 21 vCPU-minutes."]}}